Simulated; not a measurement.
{"formula": "AgInTeS", "space_group": "I2_12_12_1", "property": "effective masses", "method": {"name": "r²SCAN+rVV10 without spin–orbit coupling or phonons, as the bare bands' conductivity masses, averaged over each edge's carriers at 300 K", "program": "The DFT code and BoltzTraP2 26.3.1", "known_error": "In our tests against HSE06 with spin–orbit coupling, r²SCAN's mean masses were 8% off for the electrons of 12 semiconductors and 13% off for the holes of nine, which were mostly too light."}, "notes": ["A carrier's mass is the harmonic mean over directions.", "The distance to the next band is the least at one k-point, among the states within 0.1 eV of the edge.", "Spin–orbit coupling on its heavy atoms can change the masses markedly.", "The remaining notes are on the crystal's structure and ground state.", "r²SCAN+rVV10 puts Cu's and Ag's filled d levels too high, so such a compound's gap is typically 0.6 to 1.1 eV too narrow, and can close.", "With spin–orbit coupling a gap in r²SCAN+rVV10 is usually too narrow, so it needn't be nearer the real one than the gap without."], "values": {"electron_mass_mₑ": 0.11, "electron_masses_by_direction_mₑ": {"along a": 0.1, "along c": 0.11, "along b": 0.13}, "electron_density_of_states_mass_mₑ": 0.1, "effective_density_of_conduction_states_at_300_K_per_cm3": 8.4e+17, "conduction_bottom_at": "Γ", "distance_to_the_next_conduction_band_eV": 1.88, "hole_mass_mₑ": 0.98, "hole_masses_by_direction_mₑ": {"along a": 0.9, "along b": 1.0, "along c": 1.1}, "hole_density_of_states_mass_mₑ": 1.7, "effective_density_of_valence_states_at_300_K_per_cm3": 5.5e+19, "valence_top_at": "Γ", "distance_to_the_next_valence_band_eV": 0.0}, "structure": {"cell": {"a": 6.017, "b": 6.318, "c": 11.949}, "sites": [["Ag", "4c", 0, 0.25, 0.0927], ["In", "4c", 0, 0.25, 0.6194], ["Te", "4a", 0.7733, 0, 0.25], ["S", "4b", 0.25, 0.975, 0]], "relaxed_in": "r²SCAN+rVV10", "starting_structure": "a calculated one, made by putting other elements into a structure from the Materials Project or the Crystallography Open Database and relaxing it with the learned potential PET-OMat"}, "ground_state": {"method": "r²SCAN+rVV10", "program": "dft", "energy_above_hull_meV_per_atom": 44, "magnetic_order": "none"}, "notes_on_the_results": {"notes": ["Two bands meet at the valence top."]}, "run_times": {"this_property": ["r²SCAN+rVV10 single point with band energies, 2 runs (8 atoms, 5×5×5 k-mesh): 14 s (bands at 1 k-point) and 18 s (bands at 48 k-points) on 4 vCPUs (AMD EPYC).", "r²SCAN+rVV10 single point with band energies, 5 runs (8 atoms, 5×5×5 k-mesh): from 13 s (bands at 258 k-points) to 16 s (bands at 272 k-points) on 16 vCPUs (AMD EPYC), summing to 72 s.", "BoltzTraP2, band interpolation and Boltzmann transport (8 atoms, 4 bands, 815 irreducible k-points): 29 s on 4 vCPUs (AMD EPYC).", "Together these used 23 vCPU-minutes."]}}